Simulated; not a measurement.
{"formula": "ThCu2P2", "space_group": "P-3m1", "property": "lattice thermal conductivity", "of": {"temperature_K": 600}, "method": {"name": "the phonons' Boltzmann equation with three-phonon, four-phonon and isotope scattering, and wave-like tunnelling between branches, on forces from r²SCAN", "program": "The DFT code, phono3py 4.13 and FourPhonon 1.3, with our own scripts for the force constants", "known_error": "In our test of r²SCAN near 300 K on 44 crystals that are bonded in three dimensions, it lay typically 13% above single crystals' measured values and 50% above polycrystals', and one in ten was off by a factor of 2."}, "notes": ["The conductivity is a mean over directions, for the perfect lattice as it is at 0 K, whether or not that survives to this temperature.", "The force constants were fitted to the forces in 114 randomly displaced supercells, with Born charges found by perturbation theory with r²SCAN.", "The strongest bonds set the cubic forces' share, which says little of a loosely held atom.", "The carriers' medians are weighted by the heat that each mode carries, and that of the free path needn't be the product of the other two. These medians follow whichever modes still carry the heat, so more scattering can raise them.", "Branches are counted from the lowest at each wavevector.", "The phonons' mesh has 3,179 wavevectors, and a listed mode's share of the heat is that of all its equivalent wavevectors together. The modes nearest Γ also stand for the longer waves that the mesh misses, so their shares, and those of the lowest frequencies, depend on the mesh. The four-phonon rates are sampled at random, so the lifetime and share of a mode that is scattered mostly that way can be far off.", "Tunnelling between branches is in the conductivity, and is left out of the shares of the heat and of the medians.", "Wavevectors q are in the reciprocal axes of the conventional cell.", "The vibrations are calculated without spin–orbit coupling, which can shift them with such heavy atoms.", "The remaining notes are on the crystal's structure and ground state.", "A real form can lie above another if it is made at high pressure or temperature. DFT can also misrank two forms, as r²SCAN puts rutile above anatase, and hcp Co above bcc."], "caution": "Some of these results are doubtful; see the notes after them.", "values": {"conductivity_W_per_m_K": 3.3, "conductivity_by_axis_W_per_m_K": {"a": 4.0, "b": 4.0, "c": 2.1}, "isotopically_pure_conductivity_W_per_m_K": 3.4, "conductivity_in_100_nm_grains_W_per_m_K": 2.7, "conductivity_by_axis_within_one_100_nm_grain_W_per_m_K": {"a": 3.2, "b": 3.2, "c": 1.7}, "frequency_below_which_heat_is_carried_in_100_nm_grains_cm-1": {"50%": 69, "90%": 108}, "percent_of_heat_by_the_lowest_three_branches_in_100_nm_grains": 85, "lattice_thermal_diffusivity_mm2_per_s": 1.5, "isochoric_heat_capacity_MJ_per_m3_K": 2.25, "heat_carriers": {"median_free_path_nm": 18, "median_speed_km_per_s": 2.3, "median_lifetime_ps": 7.8, "percent_of_heat_capacity_that_carries_half_the_heat": 2.3}, "frequency_below_which_heat_is_carried_cm-1": {"50%": 63, "90%": 103}, "percent_of_heat_by_frequency_cm-1": {"0 to 20": 3, "20 to 40": 21, "40 to 60": 22, "60 to 80": 27, "80 to 100": 15, "100 to 120": 6, "120 to 140": 2, "over 140": 4}, "percent_of_heat_by_branch": {"1": 24, "2": 39, "3": 25, "4": 3, "5": 2, "6": 1, "7 to 15": 6}, "modes_that_carry_the_most_heat": [{"branch": 3, "at": "q = (1/17, 0, 0)", "equivalent_wavevectors": 6, "frequency_cm-1": 29, "speed_km_per_s": 5.0, "lifetime_ps": 25, "percent_of_heat": 3.4}, {"branch": 3, "at": "q = (0, 0, 1/11)", "equivalent_wavevectors": 2, "frequency_cm-1": 25, "speed_km_per_s": 5.3, "lifetime_ps": 41, "percent_of_heat": 1.8}, {"branch": 3, "at": "q = (1/17, 0, 1/11)", "equivalent_wavevectors": 6, "frequency_cm-1": 35, "speed_km_per_s": 4.5, "lifetime_ps": 17, "percent_of_heat": 1.5}, {"branch": 2, "at": "q = (1/17, 0, 0)", "equivalent_wavevectors": 6, "frequency_cm-1": 17, "speed_km_per_s": 3.1, "lifetime_ps": 28, "percent_of_heat": 1.4}, {"branch": 3, "at": "q = (0, 1/17, 1/11)", "equivalent_wavevectors": 6, "frequency_cm-1": 32, "speed_km_per_s": 4.2, "lifetime_ps": 15, "percent_of_heat": 1.2}, {"branch": 3, "at": "q = (1/17, 1/17, 1/11)", "equivalent_wavevectors": 12, "frequency_cm-1": 51, "speed_km_per_s": 4.5, "lifetime_ps": 8.4, "percent_of_heat": 1.2}, {"branch": 2, "at": "q = (0, 1/17, 1/11)", "equivalent_wavevectors": 6, "frequency_cm-1": 22, "speed_km_per_s": 2.9, "lifetime_ps": 32, "percent_of_heat": 1.2}, {"branch": 2, "at": "q = (1/17, 0, 1/11)", "equivalent_wavevectors": 6, "frequency_cm-1": 21, "speed_km_per_s": 3.2, "lifetime_ps": 26, "percent_of_heat": 1.1}], "heat_capacity_weighted_anharmonic_linewidth_percent_of_frequency": 2.7, "that_linewidth_without_four_phonon_scattering_percent": 0.8, "cubic_forces_at_classical_thermal_displacements_percent_of_harmonic": 26, "four_phonon_percent_of_heat_carrying_phonons_scattering": 44, "tunnelling_percent_of_conductivity": 4}, "structure": {"cell": {"a": 4.008, "c": 6.491}, "sites": [["Th", "1a", 0, 0, 0], ["Cu", "2d", "1/3", "2/3", 0.3642], ["P", "2d", "1/3", "2/3", 0.7312]], "relaxed_in": "r²SCAN", "starting_structure": "a measured one from the Crystallography Open Database"}, "ground_state": {"method": "r²SCAN", "program": "dft", "energy_above_hull_meV_per_atom": 27, "magnetic_order": "none"}, "notes_on_the_results": {"notes": ["The conductivity would be 4% lower in the relaxation-time approximation.", "Our own correction for the longest sound waves, which phono3py's mesh samples poorly, gives 6% of the conductivity.", "The grains' walls are taken to scatter every phonon. The conductivity in grains includes 0.13 W/(m K) of tunnelling, which was calculated again with the walls' scattering added to the modes' widths. The values by axis within one grain include tunnelling.", "Tunnelling isn't calculated again for the mean value with one isotope of each element, but is held at 0.13 W/(m K).", "No value is given without four-phonon scattering, since it came out over three times as high or unphysical, as can happen where a mode has almost no three-phonon decay on the mesh.", "By the fitted force constants, the lowest optical mode at Γ is 85 cm⁻¹, moving the atoms mostly perpendicular to c, with 89% of its kinetic energy on Cu and 11% on P; and the lowest mode of the waves that double the cell, at A, is 22 cm⁻¹, moving the atoms mostly perpendicular to c, with 51% of its kinetic energy on Th, 34% on Cu and 15% on P. Under 40 cm⁻¹ the fit can be off by tens of cm⁻¹, and can hide a weak instability. A mode can be low because its atoms are heavy, so these shares needn't show which atom is held most loosely.", "A separate calculation of its harmonic spectrum, by frozen waves, found no imaginary mode at its own wavevectors.", "The remaining notes are on the crystal's structure and ground state.", "The crystal lies 27 meV per atom above another structure of this formula, one from Alexandria in space group Pnma.", "In r²SCAN, a gap as narrow as this crystal's is often half the real one, or less."]}, "run_times": {"this_property": ["Drawing of randomly displaced supercells: 1 s on 4 vCPUs (AMD EPYC).", "r²SCAN single point, 118 runs: from 7 s (20 atoms, 48 k-points) to 42 s (30 atoms, 100 k-points) on 16 vCPUs (AMD EPYC), summing to 34 min.", "r²SCAN DFPT permittivity and Born charges with their ground state (5 atoms, 450 k-points, further k-points of its own for the field's response): 28 s on 16 vCPUs (AMD EPYC).", "phono3py and FourPhonon, phonon Boltzmann transport with three-phonon scattering and randomly sampled four-phonon processes, after a fit of force constants to given forces (5 atoms, 3,179 three-phonon q-points): 5.3 min on 16 vCPUs (AMD EPYC).", "Together these used 11 vCPU-hours."]}}